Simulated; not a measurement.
{"formula": "La2CoTi3O10", "space_group": "I-4m2", "property": "magnetic ground state among collinear orders", "method": {"name": "r²SCAN+U (U = 2.3 eV on Co and 1.4 eV on Ti)", "program": "dft", "known_error": "On oxides and halides with a U in our tests, it told rightly whether a magnet has a net moment or is an antiferromagnet in 158 of 184, missed measured ordered moments by 0.3 μB on average, and gave an order to 10 of 11 that really have none. Its competing phases and elements may have used any of our builds. Put on one zero, their energies agreed within 0.13 meV per atom in nine of ten, but about one magnetic run in fifty ended in another state."}, "notes": ["The moments are spins alone, and a site's is that within a sphere whose radius is about 0.4 of its atom's shortest bond.", "In our tests on oxides, the gap in r²SCAN with a U missed measured ones by 0.5 eV on average, and was about as often too wide as too narrow."], "caution": "Some of these results are doubtful; see the notes after them.", "values": {"magnetic_order": "antiferromagnetic", "kind_of_order_is_decided_in_this_method": true, "net_moment_μB_per_formula_unit": 0.0, "site_moments_μB": {"Co": [2.58, -2.58]}, "list_of_orders": [{"order": "the ground state's order (spins opposed in all of the Co–Co pairs at 3.82 Å and half at 13.89 Å)", "energy_meV_per_magnetic_atom": -25}, {"order": "spins opposed in half of the Co–Co pairs at 3.82 Å and half at 13.89 Å", "energy_meV_per_magnetic_atom": -12.6}, {"order": "spins opposed in none of the Co–Co pairs at 3.82 Å and all at 13.89 Å", "energy_meV_per_magnetic_atom": 0.0}, {"order": "parallel spins", "energy_meV_per_magnetic_atom": 0}]}, "structure": {"cell": {"a": 3.819, "c": 27.241}, "sites": [["La", "4e", 0, 0, 0.4204], ["Co", "2c", 0, 0.5, 0.25], ["Ti", "2a", 0, 0, 0], ["Ti", "4e", 0, 0, 0.1561], ["O", "4e", 0, 0, 0.0712], ["O", "4e", 0, 0, 0.2218], ["O", "4f", 0, 0.5, 0.0006], ["O", "4f", 0, 0.5, 0.1415], ["O", "4f", 0, 0.5, 0.6391]], "relaxed_in": "r²SCAN+U (U = 2.3 eV on Co and 1.4 eV on Ti)", "starting_structure": "a calculated one from the Materials Project"}, "ground_state": {"method": "r²SCAN+U", "program": "dft", "energy_above_hull_meV_per_atom": 49}, "notes_on_the_results": {"notes": ["By their coarse meshes of k-points, the list's energies can be several meV off.", "Spins are opposed in all of the Co–Co pairs at 3.82 Å and in none at 5.40 Å. The spins form alternating (110) layers, 2.7 Å apart.", "This is the lowest state found from five collinear starts. The list's distances and energies, per Co, are from rougher runs with fewer k-points, on the structure relaxed from parallel spins. With the full k-points, and relaxed only where that promised a gain, this state lies 25 meV per Co below parallel spins. Relaxing this order promised next to no gain, so its structure is the one to which the parallel start relaxed. The list leaves out the state without moments, which lies at +3116.", "The electrons with a U may settle in several states, and this is the lowest that a search found in this cell."]}}